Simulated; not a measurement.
{"material": "amorphous Al₀.₅Ga₀.₅O₁.₂₉N₀.₁₄ on Si", "family": "amorphous insulators on silicon, germanium and other cubic channels", "design": {"channel": "Si", "host": "Ga", "guest": "Al", "share": 0.5, "nitrogen": 0.1}, "what": "one cell of amorphous Al₀.₅Ga₀.₅O₁.₂₉N₀.₁₄", "formula": "Al26Ga26N8O66", "method": "Quenched from the melt with the learned potential PET-MAD, which also gave the vibrations, and relaxed with its cell in r²SCAN (our DFT code). The gap with vibrations is from one snapshot, so its difference from the gap at rest is noisy. A gap is at Γ. It passes over one filled level for every 20 anions, and up to as many empty ones that are spread over fewer than ten atoms. The optical permittivity is from r²SCAN in VASP.", "check_against_measurements": {"summary": "This method failed its check, against internal photoemission from one group on 12 channels and photoemission from seven groups on silicon. Between channels, a change in the insulator's conduction edge over the channel's valence edge was 0.68 eV off (root mean square), where 0.5 was allowed and predicting no change gives 0.70. A change of insulator was 0.69 eV off for electrons, against 0.64, and 0.87 for holes, against 0.92. Without silica, both were about twice as far off as predicting no change. Against internal photoemission, the conduction edges of insulators other than silica lay 0.5 eV too low on silicon, on average, and 0.5 eV too high on germanium. Barriers for holes were 0.7 eV too high on average, and Al₂O₃'s and HfO₂'s on silicon 0.9 to 2.3 eV too high. Nine of the alloy channels weren't compared, SiGe among them. The channel's gap, which the barrier for electrons subtracts, is unchecked, as are the density, the permittivity and the bonds.", "properties": {}}, "caveats": ["By our own rule, a cell is partly crystallised if its cations' strongest Bragg peak is over half a perfect crystal's. Glassy ones have 0.15 to 0.4 of it, and some lie between.", "The hybrid's gaps of these glasses can miss those of real films by about 2 eV either way. Silica's is 9.9 eV against a measured 8.9 (Afanas'ev and Stesmans, 2000)."], "quench_ps": 14.4, "partly_crystallised": false, "density_g_cm3": 4.088, "optical_permittivity_zz": 3.209, "gap_ev": {"r2scan": 3.087, "hse06": 4.177, "dielectric_dependent_pbe0": 5.523, "dielectric_dependent_pbe0_with_vibrations": 5.324}, "cations": {"Al": {"anions_around": 4.538, "median_bond_angstrom": 1.826}, "Ga": {"anions_around": 4.308, "median_bond_angstrom": 1.899}}, "largest_force_left_ev_angstrom": 0.033, "structure_from_learned_potential": {"lattice_angstrom": [[11.507, 0.0, 0.0], [0.0, 11.507, 0.0], [0.0, 0.0, 11.507]], "sites_fractional": [["O", 0.4993, 0.6609, 0.6311], ["Ga", 0.4733, 0.5139, 0.0129], ["O", 0.9022, 0.2755, 0.3023], ["Al", 0.915, 0.1808, 0.6432], ["O", 0.6355, 0.8212, 0.9425], ["O", 0.2612, 0.6242, 0.5791], ["O", 0.6951, 0.6308, 0.7699], ["O", 0.845, 0.861, 0.6453], ["Al", 0.8374, 0.4103, 0.2678], ["Al", 0.1222, 0.085, 0.726], ["O", 0.6976, 0.395, 0.2176], ["O", 0.2743, 0.1131, 0.701], ["N", 0.073, 0.4787, 0.4901], ["O", 0.896, 0.8675, 0.9318], ["Ga", 0.4133, 0.9147, 0.5601], ["O", 0.859, 0.5309, 0.6175], ["Ga", 0.6586, 0.6663, 0.9245], ["N", 0.1158, 0.4862, 0.7731], ["Al", 0.4103, 0.8939, 0.2848], ["Al", 0.5455, 0.6559, 0.2442], ["Al", 0.7528, 0.5582, 0.1068], ["Ga", 0.5502, 0.1403, 0.6981], ["Ga", 0.7682, 0.0059, 0.6323], ["Ga", 0.1791, 0.488, 0.6177], ["Al", 0.4529, 0.3488, 0.8209], ["Al", 0.1528, 0.9971, 0.2123], ["O", 0.6195, 0.4771, 0.561], ["Al", 0.2442, 0.6763, 0.9819], ["Ga", 0.2709, 0.7156, 0.4475], ["Al", 0.3236, 0.2128, 0.5947], ["O", 0.4601, 0.3548, 0.9849], ["O", 0.835, 0.4866, 0.3995], ["O", 0.3002, 0.3097, 0.8369], ["N", 0.3704, 0.8364, 0.427], ["Al", 0.0321, 0.7773, 0.3158], ["O", 0.1389, 0.2686, 0.3808], ["O", 0.9599, 0.7005, 0.7725], ["O", 0.3405, 0.3111, 0.2013], ["O", 0.8877, 0.4914, 0.1452], ["Al", 0.2439, 0.8686, 0.7875], ["Ga", 0.7804, 0.8046, 0.2143], ["O", 0.4826, 0.6632, 0.9414], ["O", 0.1565, 0.6712, 0.3384], ["O", 0.712, 0.1431, 0.3316], ["Al", 0.9463, 0.7465, 0.0265], ["Al", 0.8207, 0.2081, 0.426], ["Ga", 0.3539, 0.665, 0.7121], ["Ga", 0.0384, 0.5036, 0.0779], ["O", 0.2884, 0.5262, 0.9871], ["Ga", 0.9441, 0.5769, 0.483], ["O", 0.0774, 0.3848, 0.9712], ["O", 0.669, 0.9306, 0.5288], ["O", 0.9392, 0.7691, 0.1843], ["O", 0.1047, 0.9276, 0.7402], ["O", 0.9142, 0.3052, 0.5377], ["O", 0.3259, 0.1564, 0.4565], ["O", 0.5019, 0.5996, 0.3778], ["O", 0.4969, 0.1862, 0.8437], ["O", 0.3121, 0.7968, 0.0429], ["Ga", 0.056, 0.2702, 0.2482], ["O", 0.9032, 0.0504, 0.7528], ["Ga", 0.2976, 0.1408, 0.8651], ["Al", 0.7164, 0.4131, 0.8949], ["Ga", 0.438, 0.4528, 0.297], ["O", 0.2232, 0.3344, 0.5911], ["O", 0.721, 0.9288, 0.1262], ["O", 0.0993, 0.1416, 0.1718], ["O", 0.32, 0.1361, 0.025], ["Al", 0.7497, 0.9189, 0.9731], ["O", 0.4801, 0.0452, 0.5991], ["O", 0.3026, 0.9703, 0.8818], ["O", 0.8556, 0.0942, 0.5231], ["O", 0.0928, 0.4316, 0.2142], ["O", 0.7409, 0.2696, 0.9323], ["O", 0.9444, 0.7296, 0.4372], ["Ga", 0.6709, 0.9976, 0.3855], ["O", 0.4138, 0.5028, 0.7677], ["N", 0.6484, 0.5154, 0.9965], ["O", 0.7082, 0.2933, 0.4996], ["Al", 0.8435, 0.5997, 0.7515], ["Al", 0.8361, 0.1508, 0.8727], ["O", 0.6066, 0.395, 0.7877], ["O", 0.4698, 0.2778, 0.6295], ["Al", 0.5789, 0.6226, 0.5054], ["O", 0.7106, 0.0527, 0.9157], ["O", 0.8122, 0.6739, 0.0155], ["N", 0.5591, 0.1781, 0.1191], ["O", 0.0883, 0.9132, 0.3157], ["Ga", 0.9891, 0.3874, 0.8299], ["Al", 0.081, 0.3025, 0.5195], ["Al", 0.4082, 0.2432, 0.0859], ["O", 0.306, 0.9747, 0.2082], ["Ga", 0.6146, 0.2616, 0.2561], ["Al", 0.2156, 0.4234, 0.8947], ["Al", 0.5607, 0.3354, 0.5127], ["Al", 0.7877, 0.4209, 0.5337], ["O", 0.3462, 0.8354, 0.6784], ["O", 0.3009, 0.4509, 0.3782], ["N", 0.5035, 0.3212, 0.3665], ["Ga", 0.9481, 0.8815, 0.7699], ["Al", 0.0883, 0.637, 0.8283], ["O", 0.8553, 0.48, 0.8521], ["O", 0.0652, 0.1701, 0.6136], ["Ga", 0.6145, 0.177, 0.9624], ["O", 0.1279, 0.1419, 0.8691], ["N", 0.23, 0.7109, 0.8226], ["O", 0.7866, 0.8864, 0.3488], ["Ga", 0.4783, 0.8008, 0.0255], ["O", 0.6961, 0.6635, 0.2118], ["Al", 0.3065, 0.9659, 0.0406], ["Ga", 0.3142, 0.2715, 0.3546], ["O", 0.9097, 0.2626, 0.7767], ["O", 0.1415, 0.9615, 0.0595], ["Ga", 0.578, 0.0169, 0.1466], ["Ga", 0.0652, 0.0955, 0.0102], ["O", 0.7092, 0.6842, 0.4853], ["O", 0.4678, 0.545, 0.1707], ["Ga", 0.1544, 0.4998, 0.349], ["Ga", 0.7973, 0.8088, 0.495], ["Ga", 0.5675, 0.5358, 0.7161], ["O", 0.9158, 0.121, 0.997], ["N", 0.0737, 0.6482, 0.9985], ["O", 0.706, 0.1368, 0.7008], ["O", 0.4868, 0.7856, 0.1979], ["O", 0.5361, 0.9846, 0.2998], ["O", 0.472, 0.9592, 0.0429]]}, "structure_after_r2scan": {"lattice_angstrom": [[11.06, -0.14, 0.228], [-0.14, 11.478, 0.171], [0.228, 0.171, 11.792]], "sites_fractional": [["O", 0.4928, 0.6501, 0.6344], ["Ga", 0.4678, 0.5126, 0.0252], ["O", 0.924, 0.281, 0.3088], ["Al", 0.8949, 0.1751, 0.6433], ["O", 0.654, 0.8235, 0.9568], ["O", 0.2522, 0.6458, 0.567], ["O", 0.6902, 0.631, 0.7779], ["O", 0.8206, 0.8732, 0.6442], ["Al", 0.8549, 0.4109, 0.2713], ["Al", 0.0886, 0.0843, 0.737], ["O", 0.7064, 0.3982, 0.2221], ["O", 0.2594, 0.1089, 0.713], ["N", 0.074, 0.4786, 0.4844], ["O", 0.9037, 0.8589, 0.9246], ["Ga", 0.4019, 0.9742, 0.5409], ["O", 0.8548, 0.5211, 0.6171], ["Ga", 0.6706, 0.6662, 0.9345], ["N", 0.1255, 0.4963, 0.7641], ["Al", 0.4089, 0.8999, 0.2819], ["Al", 0.5416, 0.6602, 0.2458], ["Al", 0.7527, 0.5425, 0.1145], ["Ga", 0.5619, 0.1594, 0.7094], ["Ga", 0.7181, 0.0036, 0.6112], ["Ga", 0.1781, 0.4965, 0.6077], ["Al", 0.4518, 0.3427, 0.846], ["Al", 0.1473, 0.9988, 0.2111], ["O", 0.6125, 0.4672, 0.5585], ["Al", 0.2555, 0.6833, 0.9678], ["Ga", 0.2552, 0.7461, 0.441], ["Al", 0.3117, 0.2159, 0.6154], ["O", 0.4402, 0.3506, 0.0024], ["O", 0.8358, 0.4861, 0.3987], ["O", 0.2946, 0.3009, 0.8364], ["N", 0.3661, 0.8632, 0.4275], ["Al", 0.0299, 0.7792, 0.3094], ["O", 0.1474, 0.2478, 0.393], ["O", 0.9592, 0.7011, 0.7564], ["O", 0.2986, 0.2582, 0.2173], ["O", 0.9015, 0.4917, 0.1461], ["Al", 0.2441, 0.8883, 0.7794], ["Ga", 0.7849, 0.7996, 0.2039], ["O", 0.4891, 0.6644, 0.9542], ["O", 0.1611, 0.6786, 0.3292], ["O", 0.7239, 0.146, 0.32], ["Al", 0.9541, 0.7439, 0.0214], ["Al", 0.8274, 0.2074, 0.4217], ["Ga", 0.3466, 0.7104, 0.6812], ["Ga", 0.0571, 0.5031, 0.0692], ["O", 0.2884, 0.5322, 0.9911], ["Ga", 0.9406, 0.5779, 0.4831], ["O", 0.0884, 0.3895, 0.9619], ["O", 0.6614, 0.9151, 0.4947], ["O", 0.9497, 0.7661, 0.1769], ["O", 0.0979, 0.9257, 0.7371], ["O", 0.9072, 0.3024, 0.5388], ["O", 0.3412, 0.1306, 0.4913], ["O", 0.5069, 0.6023, 0.3836], ["O", 0.4984, 0.1898, 0.8509], ["O", 0.3155, 0.7992, 0.0399], ["Ga", 0.0969, 0.2708, 0.247], ["O", 0.9167, 0.0522, 0.7582], ["Ga", 0.2786, 0.1388, 0.872], ["Al", 0.7186, 0.4122, 0.8986], ["Ga", 0.449, 0.4593, 0.3166], ["O", 0.2239, 0.3386, 0.5884], ["O", 0.7287, 0.9341, 0.128], ["O", 0.0786, 0.1359, 0.1702], ["O", 0.3098, 0.1293, 0.0251], ["Al", 0.7719, 0.9399, 0.9768], ["O", 0.5362, 0.0322, 0.6253], ["O", 0.2997, 0.9717, 0.8851], ["O", 0.8417, 0.0884, 0.5185], ["O", 0.1128, 0.4366, 0.2109], ["O", 0.7451, 0.2674, 0.9351], ["O", 0.9521, 0.7325, 0.4407], ["Ga", 0.6898, 0.9921, 0.3591], ["O", 0.4022, 0.4868, 0.7991], ["N", 0.6477, 0.5067, 0.0027], ["O", 0.7026, 0.2876, 0.4863], ["Al", 0.841, 0.5948, 0.7438], ["Al", 0.832, 0.1484, 0.8643], ["O", 0.6068, 0.395, 0.7942], ["O", 0.4681, 0.2704, 0.6287], ["Al", 0.5822, 0.6149, 0.5111], ["O", 0.6941, 0.0513, 0.9032], ["O", 0.8175, 0.6638, 0.0219], ["N", 0.5546, 0.1803, 0.123], ["O", 0.0885, 0.9151, 0.3219], ["Ga", 0.998, 0.3892, 0.8284], ["Al", 0.077, 0.3007, 0.5202], ["Al", 0.3909, 0.231, 0.0985], ["O", 0.3053, 0.9762, 0.2022], ["Ga", 0.6197, 0.2582, 0.2515], ["Al", 0.2389, 0.44, 0.8757], ["Al", 0.5545, 0.3289, 0.508], ["Al", 0.7824, 0.4148, 0.5314], ["O", 0.3426, 0.8734, 0.6591], ["O", 0.3006, 0.4424, 0.3792], ["N", 0.4953, 0.3099, 0.3642], ["Ga", 0.934, 0.8781, 0.7602], ["Al", 0.0922, 0.6456, 0.8182], ["O", 0.8592, 0.4811, 0.8483], ["O", 0.0577, 0.1703, 0.6142], ["Ga", 0.6099, 0.1732, 0.9678], ["O", 0.107, 0.1334, 0.8803], ["N", 0.242, 0.725, 0.8114], ["O", 0.8047, 0.8778, 0.3348], ["Ga", 0.4901, 0.807, 0.0252], ["O", 0.697, 0.6582, 0.2118], ["Al", 0.3042, 0.9621, 0.0389], ["Ga", 0.3218, 0.2499, 0.3709], ["O", 0.9173, 0.2629, 0.7774], ["O", 0.1305, 0.9524, 0.0678], ["Ga", 0.5813, 0.0179, 0.1422], ["Ga", 0.0439, 0.0796, 0.0192], ["O", 0.7208, 0.6761, 0.4988], ["O", 0.4652, 0.5427, 0.1818], ["Ga", 0.1606, 0.5091, 0.3442], ["Ga", 0.8003, 0.8118, 0.4912], ["Ga", 0.5523, 0.539, 0.7367], ["O", 0.8852, 0.0765, 0.9923], ["N", 0.0812, 0.6504, 0.9827], ["O", 0.7277, 0.1493, 0.699], ["O", 0.485, 0.7901, 0.2001], ["O", 0.5403, 0.9906, 0.2934], ["O", 0.4771, 0.9657, 0.0385]]}, "run_times": ["r²SCAN and HSE06 on the channel's crystal in our DFT code (8 atoms): 26 s on 16 vCPUs (Intel Xeon).", "melt, quench and vibrations of the glass with PET-MAD, 6 runs (126 atoms): 3,796 to 3,954 s each on 4 vCPUs (AMD EPYC).", "r²SCAN relaxation of the glass in our DFT code, 6 runs (126 atoms): 141 to 302 s each on 16 vCPUs (AMD EPYC).", "levels of the glass in our DFT code, once with HSE06 and twice with dielectric-dependent PBE0, 6 runs (126 atoms): 407 to 602 s each on 16 vCPUs (AMD EPYC).", "melt and quench of the insulator on the channel with PET-MAD, 10 runs (244 atoms): 1,131 to 1,887 s each on 16 vCPUs (AMD EPYC, Intel Xeon).", "r²SCAN relaxation of the stack in our DFT code, 10 runs (244 atoms): 132 to 351 s each on 16 vCPUs (AMD EPYC, Intel Xeon)."]}